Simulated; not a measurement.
{"formula": "MgCuAu2", "space_group": "Fm-3m", "property": "orbital make-up of the electronic states", "method": {"name": "r²SCAN, with Löwdin's projections of the states", "program": "our DFT code", "known_error": "In our tests on 61 crystals, our DFT code and VASP agreed within 0.05 eV on a centre and 1 point on a share nine times in ten, but another choice of orbitals often changes a share by 10 to 60% of itself, and typically moves a centre by 0.1 eV, or by 0.3 for an early metal's d and 0.7 for a metal's p."}, "notes": ["Our DFT code projects the states on free atoms' orbitals, made orthogonal by Löwdin's method, and our own script averages over energy, so counts and shares are approximate.", "A shell's centre is the mean energy of the middle 80% of its filled states, over all its element's atoms, and its marks are the means around their 10% and 90% points. Its count includes its share of the bonds, so a formally empty shell has one too.", "Energies are from the Fermi level, and states are counted down to −12 eV. A shell may have gaps between its marks, so its centre is a mean and needn't be a level. Weight in a distant band can pull a mark far out, and the centre too.", "Densities of states are of both spins, and are converged to about 5%, except beside narrow peaks and in dips. Those at the Fermi level are averaged over about 0.1 eV, so beside a steep edge they take in its tail.", "These states are calculated without spin–orbit coupling, which would split Au 5d."], "caution": "Some of these results are doubtful; see the notes after them.", "values": {"filled_shells": {"Cu 3d": {"electrons_per_atom": 9.8, "centre_eV": -2.52, "lower_mark_eV": -4.4, "upper_mark_eV": -1.9}, "Au 5d": {"electrons_per_atom": 9.8, "centre_eV": -4.95, "lower_mark_eV": -6.2, "upper_mark_eV": -3.1}}, "states_at_the_fermi_level_per_eV_per_atom": 0.27, "mean_states_per_eV_per_atom_in_ranges_from_the_fermi_level": {"−1.5 to 0 eV": 0.31, "−0.3 to 0 eV": 0.28, "0 to 0.3 eV": 0.26, "0 to 1.5 eV": 0.24}, "shares_at_the_fermi_level_percent": {"Au 5d": 10, "Cu 3d": 8, "the rest": 81}, "states_at_the_fermi_level_per_eV_per_atom_of_its_element": {"Cu 3d": 0.091, "Au 5d": 0.055}}, "structure": {"cell": {"a": 6.325}, "sites": [["Mg", "4a", 0, 0, 0], ["Cu", "4b", 0.5, 0.5, 0.5], ["Au", "8c", 0.25, 0.25, 0.25]], "relaxed_in": "r²SCAN", "starting_structure": "a calculated one from the Alexandria database"}, "ground_state": {"method": "r²SCAN", "program": "our DFT code", "energy_above_hull_meV_per_atom": 23, "magnetic_order": "none"}, "notes_on_the_results": {"notes": ["Within 1.5 eV of the Fermi level the density of states, per eV and atom and averaged over about 0.1 eV, is highest (0.39) at the lower end of that range. Within 1.5 eV of the Fermi level it is lowest (0.22) at +1.20 eV.", "The rest of the states lies in shells that aren't named, such as most elements' outer s, or in no orbital, as between the atoms. At the Fermi level it is so large that the named shells are a poor description. Most metals' empty p shells aren't projected on, so their neighbours' counts and shares take in part of that weight."]}, "run_times": {"this_property": ["Our DFT code, r²SCAN single point with density of states (4 atoms, 10×10×10 k-mesh, 18×18×18 k-mesh for the density of states): 12 s on 4 vCPUs (AMD EPYC)."]}}